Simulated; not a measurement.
{"formula": "AgGa5Se8", "space_group": "P-42m", "property": "spin–orbit splittings at the band edges", "method": {"name": "r²SCAN with spin–orbit coupling", "program": "dft", "known_error": "In our tests on 11 semiconductors with no atom heavier than tellurium, r²SCAN's split-off energies were typically 5% under the measured ones (in Carrier and Wei, arXiv:cond-mat/0403409), while its gaps are usually too narrow, and its spin splittings have had only one test against measurement (Sakano et al., arXiv:1205.3005)."}, "notes": ["The bands, and so the gap, were made self-consistent with spin–orbit coupling, with no atom moved.", "The remaining notes are on the crystal's structure and ground state.", "r²SCAN+rVV10 puts Cu's and Ag's filled d levels too high, so such a compound's gap is typically 0.6 to 1.1 eV too narrow, and can close."], "structure": {"cell": {"a": 5.449, "c": 11.534}, "sites": [["Ag", "1a", 0, 0, 0], ["Ga", "1b", 0.5, 0.5, 0.5], ["Ga", "4m", 0, 0.5, 0.2555], ["Se", "4n", 0.232, 0.232, 0.3896], ["Se", "4n", 0.2718, 0.2718, 0.8649]], "relaxed_in": "r²SCAN+rVV10", "starting_structure": "a calculated one, made by putting other elements into a structure from the Materials Project or the Crystallography Open Database and relaxing it with the learned potential PET-OMat"}, "values": {"r²SCAN_gap_without_the_coupling_eV": 0.94, "r²SCAN_gap_with_the_coupling_eV": 0.94, "valence_top_at": "A", "conduction_bottom_at": "Γ", "valence_spin_splitting_meV": 0, "conduction_spin_splitting_meV": 0, "conduction_spin_splitting_coefficient_α_eV_Å": 0.09}, "ground_state": {"method": "r²SCAN+rVV10", "program": "dft", "energy_above_hull_meV_per_atom": 6, "magnetic_order": "none"}, "notes_on_the_results": {"notes": ["Without the coupling, neither edge is a threefold level that lies clear of the other bands, so no split-off energy is given.", "Spins at the valence edge: the band's two branches lie within 1 meV of each other. At A the level is fourfold, or nearly, so no one linear coefficient describes it.", "Spins at the conduction edge: the band's two branches lie within 1 meV of each other. Near Γ they part by 2αk, with a linear coefficient α of 0.09 eV Å across [0 0 1] and next to nothing along it. The spins turn the opposite way to k as k goes round the point, in Dresselhaus's pattern. Their component along any one axis makes up at most 50% of their squared length, with each direction of k weighted by its splitting squared. Rashba's pattern makes up 0% of the spins' squared length, with the same weights."]}, "run_times": {"this_property": ["r²SCAN single point, 2 runs (14 atoms): 14 s (32 k-points) and 31 s (128 k-points) on 4 vCPUs (AMD EPYC).", "r²SCAN single point with band energies (14 atoms, 64 k-points, bands at 63 k-points): 18 s on 16 vCPUs (AMD EPYC).", "r²SCAN single point with band energies (14 atoms, 64 k-points, bands at 17 k-points): 31 s on 4 vCPUs (AMD EPYC).", "r²SCAN+SOC single point with band energies (14 atoms, 75 k-points, with a search for the band edges over many further k-points): 3.7 min on 16 vCPUs (AMD EPYC).", "Together these used 69 vCPU-minutes."]}}